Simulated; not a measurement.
{"formula": "KAcTe2", "space_group": "R-3m", "property": "orbital make-up of the electronic states", "method": {"name": "r²SCAN+rVV10, with Löwdin's projections of the states", "program": "our DFT code", "known_error": "In our tests on 61 crystals, our DFT code and VASP agreed within 0.05 eV on a centre and 1 point on a share nine times in ten, but another choice of orbitals often changes a share by 10 to 60% of itself, and typically moves a centre by 0.1 eV, or by 0.3 for an early metal's d and 0.7 for a metal's p."}, "notes": ["Our DFT code projects the states on free atoms' orbitals, made orthogonal by Löwdin's method, and our own script averages over energy, so counts and shares are approximate.", "A shell's centre is the mean energy of the middle 80% of its filled states, over all its element's atoms, and its marks are the means around their 10% and 90% points. Its count includes its share of the bonds, so a formally empty shell has one too.", "Energies are from the valence-band top, and states are counted down to −12 eV, or −17 for K 3p, Ac 6d, Te 5s and Te 5p. A shell may have gaps between its marks, so its centre is a mean and needn't be a level. Weight in a distant band can pull a mark far out, and the centre too.", "The shares of the highest filled and the lowest empty state are means over any states that are degenerate with them. Those within 0.3 eV can differ, since a flatter band nearby can outweigh that state.", "The rest of the states lies in shells that aren't named, such as most elements' outer s, or in no orbital, as between the atoms. Most metals' empty p shells aren't projected on, so their neighbours' counts and shares take in part of that weight.", "The d shell of Ac is wide enough to take in part of the neighbours' states, so its weight in the filled states can be too high.", "The f shell of Ac is empty in the free atom, so its count is mixed in from other states, and its weight in the filled states depends much on the projection.", "These states are calculated without spin–orbit coupling, which would split Te 5p.", "The remaining notes are on the crystal's structure and ground state.", "The gap in r²SCAN+rVV10 is typically 20 to 30% too narrow, by our tests.", "With spin–orbit coupling a gap in r²SCAN+rVV10 is usually too narrow, so it needn't be nearer the real one than the gap without."], "structure": {"cell": {"a": 4.819, "c": 24.303}, "sites": [["K", "3a", 0, 0, 0], ["Ac", "3b", 0, 0, 0.5], ["Te", "6c", 0, 0, 0.2426]], "relaxed_in": "r²SCAN+rVV10", "starting_structure": "a calculated one from the Alexandria database"}, "values": {"filled_shells": {"K 3p": {"electrons_per_atom": 6.0, "centre_eV": -13.23, "lower_mark_eV": -13.3, "upper_mark_eV": -13.2}, "Ac 6d": {"electrons_per_atom": 1.8, "centre_eV": null, "lower_mark_eV": null, "upper_mark_eV": -0.8}, "Ac 5f": {"electrons_per_atom": 0.4, "centre_eV": -1.68, "lower_mark_eV": -9.2, "upper_mark_eV": -0.3}, "Te 5s": {"electrons_per_atom": 1.7, "centre_eV": -9.42, "lower_mark_eV": -9.8, "upper_mark_eV": -9.2}, "Te 5p": {"electrons_per_atom": 4.7, "centre_eV": -1.04, "lower_mark_eV": -2.0, "upper_mark_eV": -0.3}}, "shares_within_0.3_eV_of_the_valence_band_top_percent": {"Te 5p": 88, "Ac 5f": 7, "Ac 6d": 2, "the rest": 2}, "shares_within_0.3_eV_of_the_conduction_band_bottom_percent": {"Ac 6d": 77, "Te 5p": 8, "Ac 5f": 2, "the rest": 13}, "shares_of_the_highest_filled_state_percent": {"Te 5p": 88, "Ac 5f": 11, "the rest": 1}, "shares_of_the_lowest_empty_state_percent": {"Ac 6d": 80, "Te 5p": 7, "the rest": 13}}, "ground_state": {"method": "r²SCAN+rVV10", "program": "our DFT code", "energy_above_hull_meV_per_atom": 0, "magnetic_order": "none"}, "notes_on_the_results": {"notes": ["Part of Ac 6d lies far down, among the s bands, which pull its lower mark down to −9.5 eV, and can pull its centre too, which comes out at −2.23 eV, so neither is given as a value.", "The highest energy at which K 3p holds most of the states is −13.20 eV, and the next band begins 3.20 eV above that."]}, "run_times": {"this_property": ["Our DFT code, r²SCAN+rVV10 single point with density of states (4 atoms, 6×6×6 k-mesh, 14×14×14 k-mesh for the density of states): 10 s on 16 vCPUs (AMD EPYC)."]}}